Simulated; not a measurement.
{"formula": "RbBH4", "space_group": "F-43m", "property": "relaxed structure and ground state", "method": {"name": "r²SCAN", "program": "dft", "in_general": "The crystal is relaxed with density functional theory in a plane-wave PAW code, using r²SCAN, a meta-GGA functional, with spin. DFT starts from a learned potential's guess (PET-MAD or PET-OMat) where that lies near the starting structure, and from the starting structure too where the guess goes far. A few collinear magnetic orders are tried wherever a moment survives, and the relaxation keeps the starting symmetry unless such an order lowers it. All this is at 0 K, for perfectly ordered crystals, without zero-point energy, spin–orbit coupling, a Hubbard U or long-range dispersion forces.", "caveats": ["At room temperature it is cubic, with its BH₄ ions oriented at random. This is an ordered cubic model, in which they all have the same orientation."]}, "values": {"volume_Å3_per_atom": 13.88, "density_g_per_cm3": 2.0, "formation_energy_eV_per_atom": -0.451, "cohesive_energy_eV_per_atom": 3.16, "band_gap_eV": 6.49, "least_direct_gap_eV": 6.6, "magnetic_order": "none"}, "structure": {"cell": {"a": 6.932}, "sites": [["Rb", "4a", 0, 0, 0], ["B", "4b", 0.5, 0.5, 0.5], ["H", "16e", 0.398, 0.398, 0.398]], "relaxed_in": "r²SCAN", "starting_structure": "a calculated one from the Materials Project", "before_relaxation": {"space_group": "F-43m", "cell": {"a": 6.906}, "sites": [["Rb", "4a", 0, 0, 0], ["B", "4b", 0.5, 0.5, 0.5], ["H", "16e", 0.3976, 0.3976, 0.3976]]}}, "notes_on_the_results": {"notes": ["Relaxed RbBH₄: space group F-43m, 6 atoms in the primitive cell, 13.88 Å³ per atom, 2.00 g/cm³", "Neighbours: Rb has 12 H at 2.93 Å. B has 4 H at 1.22 Å. H has 1 B at 1.22 Å and 3 Rb at 2.93 Å.", "Formation energy: −0.451 eV per atom, from bcc Rb (space group Im-3m), α-rhombohedral B (space group R-3m) and H₂ molecules.", "Magnetism: no moments survive from a start with parallel spins.", "Band gap (r²SCAN): 6.49 eV, indirect, from Γ to X. The least direct gap is 6.60 eV, at X."]}, "run_times": {"this_calculation": ["The learned potential PET-MAD, first guess at the structure, which DFT may not use (6 atoms): 17 s on 4 vCPUs (Intel Xeon).", "r²SCAN single point, 2 runs (6 atoms): 7 s (432 k-points) and 8 s (5×5×5 k-mesh, spin-polarised) on 4 vCPUs (Intel Xeon).", "r²SCAN relaxation (6 atoms, 5×5×5 k-mesh, 4 steps): 6 s on 4 vCPUs (Intel Xeon).", "r²SCAN single point with band energies, 3 runs (6 atoms, 5×5×5 k-mesh): from 5 s (bands at 47 k-points) to 7 s (bands at 12 k-points) on 4 vCPUs (Intel Xeon), summing to 18 s.", "Together these used 3.7 vCPU-minutes."]}}